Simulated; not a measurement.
{"material": "amorphous SiO₂/largely crystalline HfO₂ with an oxide layer of 75% Nb and 25% Ca", "family": "dipole layers between amorphous silica and largely crystalline hafnia", "design": {"dopant": "Ca", "codopant": "Nb", "share": 75}, "added_cations_1e14_per_cm2": {"Ca": 1.81, "Nb": 5.44}, "method": "Learned potentials made this structure. NEP89 quenched the two films, and PET-MAD relaxed them, and then, with every mass set to 25 u, melted the middle of the stack at 5000 K, held it at 3200 K for 4.5 ps, cooled it to 1400 K in 9 ps and then to 100 K, and relaxed it. r²SCAN at 500 eV (PAW, Γ point, dipole correction) then relaxed it for up to 12 steps, towards 0.12 eV/Å. Atoms tagged 0 stayed where the potentials put them, and those tagged 2 moved as one body. The undoped stacks' and crystalline oxides' values were calculated beforehand in the DFT code, with the same PAW files. A threshold shift is the vacuum step of a blank, which is the same stack with a layer of HfO₂, less this stack's.", "check_against_measurements": "This method missed its check: for six elements, differences between mean shifts were 0.32 V off, where 0.25 was allowed and predicting no change gives 0.44. That supports a large change's direction, and not its size. The other quantities are unchecked. No measured shift was compared for Ca. No measured shift was compared for Nb.", "limits": "There is no silicon channel, gate metal or fixed charge, and the layer was put at the interface by hand. The potentials have no explicit long-range electrostatics. PET-MAD's energies favour large dipoles more than r²SCAN's do, so it probably exaggerates differences between layers. The slab's free faces can set its gap. The melt's height is fixed by an assumed volume for each oxide, which the added thickness mostly repeats.", "note": "This is one small glass. Its step scatters from glass to glass by 0.6 to 1.2 V, depending on the layer, so only the mean of many is a prediction. A state's shares are as the DFT code divides it among the atoms, and another division would give other shares.", "zero_of_the_shifts": "The blank only adds HfO₂ to HfO₂, which should shift nothing, yet its vacuum step lies 0.26 ± 0.05 V from that of the stack with no layer, for an unknown cause. So the zero of these shifts is unsure by about that much, and those from the blank were mostly more negative than the measured ones.", "threshold_shift_of_all_cells_V": {"mean": -0.289, "standard_error": 0.073, "cells": 126, "mean_from_the_stack_with_no_layer": -0.029}, "r2SCAN": {"vacuum_step_hafnia_less_silica_eV": -1.468, "slab_gap_eV": 3.639, "highest_filled_state_shares": {"O": 0.96, "Si": 0.02, "Hf": 0.01, "Ca": 0.0, "Nb": 0.01}, "lowest_empty_state_shares": {"O": 0.3, "Si": 0.0, "Hf": 0.07, "Ca": 0.0, "Nb": 0.62}, "threshold_shift_V": 0.239, "largest_force_left_eV_per_angstrom": 0.108, "dopants": {"Ca": {"effective_coordination_number": 4.64, "oxygen_bond_angstrom": 2.339, "share_of_its_oxygens_on_Si": 0.3, "share_of_its_oxygens_on_Hf": 0.4}, "Nb": {"effective_coordination_number": 4.57, "oxygen_bond_angstrom": 1.911, "share_of_its_oxygens_on_Si": 0.12, "share_of_its_oxygens_on_Hf": 0.65}}, "Si_O_Si_bridges": 46, "oxygens_on_one_Si": 4, "O_O_bonds": 0}, "structure_from_the_learned_potentials": {"cell_angstrom": [10.5, 10.5, 30.0], "elements": "O Si O O Si Si O O O O O Si O Si O Si O O Si O O O O Si Si O Si O Si O Si O O O Si Si O O Si O O O Si O Si O Si Si Si O O O Si Si O O O Si O O O O O O O Si O O O O O O O O O Hf Hf O O O O O O O O Hf O O O O O O O Hf O O O O O O Hf Hf O O O O Hf O Hf Hf O O O Hf Hf O O O O Hf O O O Hf O Hf O O O Hf Hf Hf O Hf O Hf O Hf Hf Hf Hf O O Hf Ca O O O Ca O O O O O O Nb Nb O O O O Nb Nb Nb Nb O O O O", "tags": "1000001100100110001011011011110010101011100100010011000011100010000010102122111222221221122212122111122111111221111212211121222222222211112211111111111111111111111111111", "positions_angstrom": [[8.22, 9.51, 9.896], [5.124, 1.172, 6.512], [5.323, 3.706, 8.85], [8.865, 1.651, 6.215], [7.66, 2.62, 6.734], [10.136, 1.412, 7.185], [9.926, 9.352, 11.889], [4.166, 0.536, 10.565], [8.237, 4.099, 6.482], [4.528, 6.225, 8.856], [1.583, 8.834, 13.653], [8.641, 9.618, 8.342], [7.549, 8.554, 5.491], [3.826, 1.914, 13.464], [3.266, 2.87, 12.297], [0.167, 6.698, 8.876], [8.772, 8.165, 7.64], [3.753, 8.69, 9.317], [3.064, 10.107, 9.781], [9.89, 0.076, 8.064], [9.859, 4.156, 10.514], [5.289, 1.39, 12.958], [0.75, 8.021, 8.08], [9.593, 7.791, 11.625], [1.814, 10.079, 12.713], [2.434, 0.303, 8.376], [7.136, 8.762, 10.853], [7.972, 7.767, 11.818], [2.321, 3.617, 11.234], [3.278, 4.456, 10.255], [5.025, 7.752, 8.901], [9.002, 6.321, 5.672], [6.312, 1.837, 10.564], [10.246, 2.674, 8.214], [9.686, 0.497, 12.014], [6.013, 2.256, 9.047], [0.615, 0.781, 12.792], [3.163, 4.462, 7.453], [10.37, 2.706, 9.886], [1.282, 4.464, 12.175], [6.276, 9.86, 11.647], [3.552, 1.296, 6.132], [1.809, 5.321, 7.151], [2.908, 0.568, 13.542], [9.44, 5.14, 6.7], [1.423, 5.681, 8.704], [2.34, 0.419, 6.766], [10.207, 4.859, 11.983], [8.935, 7.883, 6.032], [7.305, 10.165, 7.618], [2.075, 9.848, 11.079], [8.454, 0.892, 12.944], [4.047, 4.688, 8.845], [1.264, 8.144, 6.531], [5.156, 1.198, 8.15], [0.493, 4.634, 6.43], [6.174, 7.825, 9.999], [5.506, 0.76, 11.458], [9.691, 1.415, 10.643], [9.471, 5.82, 8.178], [0.996, 1.225, 6.36], [10.416, 8.448, 5.627], [9.08, 4.266, 12.968], [2.024, 6.709, 6.284], [6.22, 2.295, 6.022], [6.49, 9.203, 6.569], [7.465, 2.416, 8.338], [5.609, 8.139, 7.425], [10.087, 7.405, 10.151], [2.268, 9.375, 6.244], [1.456, 2.623, 10.285], [5.518, 10.246, 5.835], [4.474, 4.937, 24.459], [2.966, 5.62, 15.525], [6.958, 10.186, 22.692], [8.433, 3.186, 24.079], [9.274, 6.505, 20.351], [3.21, 1.765, 20.002], [0.43, 8.573, 20.882], [1.708, 3.183, 22.693], [4.476, 8.435, 24.456], [6.955, 3.187, 22.696], [9.68, 3.195, 22.491], [4.476, 1.436, 24.456], [8.354, 9.962, 18.438], [5.843, 4.937, 22.986], [4.433, 10.188, 22.499], [5.523, 1.412, 20.92], [8.236, 1.318, 20.458], [1.708, 6.683, 22.695], [2.034, 1.431, 24.506], [9.728, 1.438, 24.445], [5.732, 10.227, 18.91], [0.594, 4.933, 22.978], [0.277, 4.885, 20.831], [7.288, 8.437, 24.507], [2.033, 4.931, 24.508], [2.941, 3.863, 17.802], [9.232, 8.449, 15.911], [8.333, 4.644, 19.982], [1.53, 1.276, 19.026], [0.598, 8.432, 22.976], [4.429, 6.688, 22.501], [5.495, 4.821, 16.829], [8.271, 8.386, 20.58], [7.526, 2.952, 14.67], [9.486, 3.003, 20.356], [8.22, 4.639, 16.896], [7.054, 1.306, 18.583], [0.598, 1.432, 22.975], [7.288, 1.435, 24.506], [1.091, 8.596, 17.279], [5.527, 6.7, 18.848], [9.34, 10.094, 20.464], [4.591, 3.211, 20.397], [2.034, 8.434, 24.507], [6.036, 3.104, 18.897], [6.957, 6.686, 22.697], [1.71, 10.184, 22.69], [6.813, 8.382, 19.036], [3.077, 8.414, 20.649], [5.661, 5.001, 20.812], [9.726, 4.938, 24.452], [1.565, 5.09, 19.12], [9.728, 8.434, 24.447], [8.434, 6.684, 24.08], [4.428, 3.191, 22.501], [9.681, 6.687, 22.491], [7.286, 4.936, 24.509], [3.179, 3.182, 24.085], [8.434, 10.184, 24.077], [5.845, 1.435, 22.985], [9.684, 10.187, 22.491], [3.18, 10.182, 24.082], [8.03, 6.735, 18.714], [6.768, 5.09, 18.487], [0.371, 1.398, 20.813], [4.222, 6.64, 20.371], [3.18, 6.682, 24.085], [5.846, 8.436, 22.984], [4.297, 10.242, 20.344], [3.169, 4.793, 20.381], [0.321, 6.812, 19.19], [10.079, 9.941, 17.112], [1.022, 1.629, 14.917], [5.576, 8.448, 20.776], [3.698, 2.68, 14.898], [7.271, 6.336, 14.627], [1.211, 7.243, 15.309], [6.925, 1.14, 16.596], [2.745, 6.808, 18.823], [7.009, 9.693, 14.53], [9.41, 0.627, 15.509], [0.267, 10.121, 19.05], [10.193, 6.476, 12.358], [9.872, 3.699, 17.195], [8.486, 4.845, 14.722], [10.113, 3.254, 15.463], [2.757, 10.075, 18.93], [8.816, 2.443, 18.334], [0.548, 5.105, 17.33], [7.483, 8.139, 15.408], [1.642, 8.398, 19.27], [7.735, 1.12, 14.844], [3.842, 4.251, 16.237], [9.905, 5.849, 14.979], [0.93, 1.092, 17.089], [6.563, 8.26, 16.94], [0.57, 3.181, 18.948]]}, "structure_after_r2SCAN": {"cell_angstrom": [10.5, 10.5, 30.0], "elements": "O Si O O Si Si O O O O O Si O Si O Si O O Si O O O O Si Si O Si O Si O Si O O O Si Si O O Si O O O Si O Si O Si Si Si O O O Si Si O O O Si O O O O O O O Si O O O O O O O O O Hf Hf O O O O O O O O Hf O O O O O O O Hf O O O O O O Hf Hf O O O O Hf O Hf Hf O O O Hf Hf O O O O Hf O O O Hf O Hf O O O Hf Hf Hf O Hf O Hf O Hf Hf Hf Hf O O Hf Ca O O O Ca O O O O O O Nb Nb O O O O Nb Nb Nb Nb O O O O", "tags": "1000001100100110001011011011110010101011100100010011000011100010000010102122111222221221122212122111122111111221111212211121222222222211112211111111111111111111111111111", "positions_angstrom": [[8.249, 9.487, 9.9], [5.124, 1.172, 6.512], [5.323, 3.706, 8.85], [8.865, 1.651, 6.215], [7.66, 2.62, 6.734], [10.136, 1.412, 7.185], [9.985, 9.271, 11.86], [4.154, 0.53, 10.55], [8.237, 4.099, 6.482], [4.528, 6.225, 8.856], [1.613, 8.715, 13.566], [8.641, 9.618, 8.342], [7.549, 8.554, 5.491], [3.849, 1.79, 13.376], [3.272, 2.792, 12.26], [0.167, 6.698, 8.876], [8.772, 8.165, 7.64], [3.753, 8.69, 9.317], [3.067, 10.101, 9.752], [9.89, 0.076, 8.064], [9.894, 4.129, 10.474], [5.329, 1.326, 12.91], [0.75, 8.021, 8.08], [9.598, 7.72, 11.641], [1.828, 9.96, 12.622], [2.434, 0.303, 8.376], [7.156, 8.723, 10.833], [7.977, 7.74, 11.824], [2.343, 3.581, 11.216], [3.291, 4.446, 10.256], [5.025, 7.752, 8.901], [9.002, 6.321, 5.672], [6.33, 1.806, 10.548], [10.246, 2.674, 8.214], [9.731, 0.416, 11.95], [6.013, 2.256, 9.047], [0.663, 0.692, 12.718], [3.163, 4.462, 7.453], [10.397, 2.675, 9.872], [1.318, 4.452, 12.146], [6.256, 9.806, 11.589], [3.552, 1.296, 6.132], [1.809, 5.321, 7.151], [2.968, 0.422, 13.41], [9.44, 5.14, 6.7], [1.423, 5.681, 8.704], [2.34, 0.419, 6.766], [10.226, 4.776, 11.966], [8.935, 7.883, 6.032], [7.305, 10.165, 7.618], [2.058, 9.775, 10.997], [8.475, 0.746, 12.857], [4.047, 4.688, 8.845], [1.264, 8.144, 6.531], [5.156, 1.198, 8.15], [0.493, 4.634, 6.43], [6.211, 7.789, 9.962], [5.519, 0.715, 11.409], [9.731, 1.368, 10.605], [9.471, 5.82, 8.178], [0.996, 1.225, 6.36], [10.416, 8.448, 5.627], [9.15, 4.046, 12.905], [2.024, 6.709, 6.284], [6.22, 2.295, 6.022], [6.49, 9.203, 6.569], [7.465, 2.416, 8.338], [5.609, 8.139, 7.425], [10.103, 7.338, 10.178], [2.268, 9.375, 6.244], [1.483, 2.59, 10.262], [5.518, 10.246, 5.835], [4.687, 4.535, 24.281], [3.156, 5.433, 15.467], [7.172, 9.783, 22.514], [8.646, 2.784, 23.901], [9.49, 6.13, 20.177], [3.416, 1.357, 19.843], [0.63, 8.156, 20.692], [1.922, 2.78, 22.515], [4.689, 8.033, 24.278], [7.169, 2.785, 22.518], [9.894, 2.792, 22.313], [4.69, 1.034, 24.278], [8.535, 9.589, 18.309], [6.057, 4.535, 22.808], [4.647, 9.786, 22.321], [5.748, 1.027, 20.716], [8.441, 0.933, 20.35], [1.922, 6.28, 22.517], [2.247, 1.028, 24.328], [9.942, 1.036, 24.267], [5.902, 9.827, 18.752], [0.808, 4.531, 22.8], [0.482, 4.509, 20.665], [7.501, 8.035, 24.329], [2.246, 4.528, 24.33], [3.193, 3.555, 17.718], [9.36, 8.15, 15.725], [8.557, 4.258, 19.816], [1.72, 0.89, 18.88], [0.811, 8.03, 22.798], [4.643, 6.286, 22.323], [5.709, 4.5, 16.678], [8.476, 7.999, 20.431], [7.604, 2.679, 14.644], [9.691, 2.617, 20.2], [8.406, 4.268, 16.821], [7.206, 0.938, 18.528], [0.812, 1.03, 22.797], [7.502, 1.033, 24.328], [1.238, 8.246, 17.099], [5.703, 6.34, 18.686], [9.533, 9.709, 20.302], [4.769, 2.834, 20.218], [2.247, 8.032, 24.329], [6.214, 2.738, 18.735], [7.171, 6.283, 22.519], [1.924, 9.781, 22.512], [7.005, 8.001, 18.886], [3.27, 8.04, 20.468], [5.873, 4.61, 20.617], [9.94, 4.536, 24.274], [1.762, 4.711, 18.957], [9.942, 8.032, 24.269], [8.648, 6.282, 23.902], [4.642, 2.789, 22.323], [9.894, 6.285, 22.313], [7.5, 4.533, 24.331], [3.392, 2.78, 23.907], [8.648, 9.782, 23.899], [6.059, 1.033, 22.807], [9.897, 9.784, 22.313], [3.394, 9.78, 23.904], [8.214, 6.36, 18.57], [6.945, 4.724, 18.364], [0.579, 0.994, 20.65], [4.408, 6.268, 20.205], [3.394, 6.28, 23.907], [6.06, 8.034, 22.806], [4.478, 9.856, 20.166], [3.362, 4.422, 20.244], [0.496, 6.419, 18.965], [10.215, 9.594, 16.955], [1.181, 1.347, 14.85], [5.773, 8.056, 20.622], [3.724, 2.482, 14.837], [7.368, 6.055, 14.514], [1.32, 6.953, 15.13], [7.078, 0.805, 16.54], [2.93, 6.432, 18.663], [7.116, 9.44, 14.413], [9.54, 0.317, 15.384], [0.456, 9.738, 18.884], [10.139, 6.383, 12.389], [10.043, 3.295, 17.064], [8.558, 4.553, 14.674], [10.218, 2.92, 15.309], [2.94, 9.686, 18.744], [9.016, 2.02, 18.218], [0.776, 4.654, 17.157], [7.599, 7.857, 15.246], [1.821, 8.02, 19.076], [7.847, 0.842, 14.788], [4.011, 4.029, 16.131], [9.988, 5.541, 14.955], [1.07, 0.756, 16.961], [6.726, 7.929, 16.8], [0.773, 2.792, 18.805]]}, "run_times": ["melt and quench of 2 cells with the learned potential PET-MAD, 64 runs (169 atoms): 3,051 to 6,367 s each on 4 vCPUs (AMD EPYC).", "r²SCAN relaxation, 128 runs (169 atoms): 98 to 828 s each on 16 vCPUs (AMD EPYC, Intel Xeon).", "HSE06 single point, 3 runs (169 atoms): 492 to 898 s each on 16 vCPUs (AMD EPYC, Intel Xeon)."]}